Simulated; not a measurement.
{"material": "amorphous SiO₂/largely crystalline HfO₂ with an oxide layer of 75% Li and 25% Al", "family": "dipole layers between amorphous silica and largely crystalline hafnia", "design": {"dopant": "Al", "codopant": "Li", "share": 75}, "added_cations_1e14_per_cm2": {"Al": 1.81, "Li": 5.44}, "method": "Learned potentials made this structure. NEP89 quenched the two films, and PET-MAD relaxed them, and then, with every mass set to 25 u, melted the middle of the stack at 5000 K, held it at 3200 K for 4.5 ps, cooled it to 1400 K in 9 ps and then to 100 K, and relaxed it. r²SCAN at 500 eV (PAW, Γ point, dipole correction) then relaxed it for up to 12 steps, towards 0.12 eV/Å. Atoms tagged 0 stayed where the potentials put them, and those tagged 2 moved as one body. The undoped stacks' and crystalline oxides' values were calculated beforehand in the DFT code, with the same PAW files. A threshold shift is the vacuum step of a blank, which is the same stack with a layer of HfO₂, less this stack's.", "check_against_measurements": "This method missed its check: for six elements, differences between mean shifts were 0.32 V off, where 0.25 was allowed and predicting no change gives 0.44. That supports a large change's direction, and not its size. The other quantities are unchecked. Measured with Al alone, in other stacks: +40 mV for each 10¹⁴/cm² (Suarez-Segovia et al., IEEE Electron Device Letters), and +0.12 V for 0.56 nm of its oxide (Zheng et al., IEEE Transactions on Electron Devices, 2022). No measured shift was compared for Li.", "limits": "There is no silicon channel, gate metal or fixed charge, and the layer was put at the interface by hand. The potentials have no explicit long-range electrostatics. PET-MAD's energies favour large dipoles more than r²SCAN's do, so it probably exaggerates differences between layers. The slab's free faces can set its gap. The melt's height is fixed by an assumed volume for each oxide, which the added thickness mostly repeats.", "note": "This is one small glass. Its step scatters from glass to glass by 0.6 to 1.2 V, depending on the layer, so only the mean of many is a prediction. A state's shares are as the DFT code divides it among the atoms, and another division would give other shares.", "zero_of_the_shifts": "The blank only adds HfO₂ to HfO₂, which should shift nothing, yet its vacuum step lies 0.26 ± 0.05 V from that of the stack with no layer, for an unknown cause. So the zero of these shifts is unsure by about that much, and those from the blank were mostly more negative than the measured ones.", "threshold_shift_of_all_cells_V": {"mean": -0.633, "standard_error": 0.081, "cells": 126, "mean_from_the_stack_with_no_layer": -0.372}, "r2SCAN": {"vacuum_step_hafnia_less_silica_eV": 1.339, "slab_gap_eV": 2.71, "highest_filled_state_shares": {"O": 0.95, "Si": 0.0, "Hf": 0.05, "Li": 0.0, "Al": 0.0}, "lowest_empty_state_shares": {"O": 0.64, "Si": 0.27, "Hf": 0.0, "Li": 0.08, "Al": 0.0}, "threshold_shift_V": -2.365, "largest_force_left_eV_per_angstrom": 1.177, "dopants": {"Al": {"effective_coordination_number": 3.53, "oxygen_bond_angstrom": 1.75, "share_of_its_oxygens_on_Si": 0.29, "share_of_its_oxygens_on_Hf": 0.71}, "Li": {"effective_coordination_number": 3.23, "oxygen_bond_angstrom": 2.036, "share_of_its_oxygens_on_Si": 0.56, "share_of_its_oxygens_on_Hf": 0.44}}, "Si_O_Si_bridges": 44, "oxygens_on_one_Si": 8, "O_O_bonds": 0}, "structure_from_the_learned_potentials": {"cell_angstrom": [10.5, 10.5, 28.0], "elements": "O Si O Si O O O O O O Si O Si O O O O Si O Si O O O Si O O Si O O O O Si Si Si O O Si O Si O O O O O O O Si Si Si O Si O Si Si O Si O O O O Si O Si Si O O O O O O Si O O Hf O O O O O O O Hf O O Hf O O Hf Hf Hf Hf O O O O O Hf O O O O O Hf O Hf Hf Hf O Hf O Hf Hf O O O Hf O Hf Hf O O O O Hf O O O O O O Hf O O Hf O O Hf O O Hf Hf O O O Li Li O Li O O Li O Al O O Li Li Al", "tags": "10001100010110110101101110011001111100011100111000100111100001000000010011211212221112221112221121211221212112211211211221221222211222112112221111111111111111", "positions_angstrom": [[0.559, 3.461, 10.481], [8.499, 0.38, 6.637], [6.005, 5.307, 8.229], [9.253, 5.872, 7.172], [6.286, 2.314, 12.116], [7.016, 3.697, 10.012], [2.183, 1.842, 8.418], [8.112, 10.235, 8.08], [0.698, 2.908, 6.498], [6.132, 9.314, 9.854], [9.8, 2.844, 7.345], [9.186, 5.764, 10.885], [0.994, 2.158, 9.609], [5.594, 0.103, 7.611], [3.01, 3.309, 12.092], [8.828, 2.4, 11.357], [1.512, 9.627, 8.086], [6.355, 8.257, 11.098], [10.091, 1.973, 8.681], [8.823, 7.098, 10.035], [4.337, 3.93, 9.987], [7.318, 10.379, 5.625], [6.922, 1.17, 9.772], [3.809, 4.607, 11.454], [7.148, 8.673, 12.464], [7.854, 5.862, 6.34], [1.434, 7.113, 6.323], [9.638, 9.772, 13.02], [2.767, 8.361, 10.025], [1.994, 0.681, 6.057], [9.397, 4.352, 7.711], [8.607, 8.648, 13.389], [10.118, 3.232, 11.871], [2.074, 1.977, 12.343], [9.346, 7.187, 13.049], [4.848, 7.843, 11.516], [5.011, 2.874, 6.422], [5.503, 6.865, 6.122], [4.252, 7.87, 6.13], [7.206, 7.135, 10.329], [2.383, 8.326, 12.509], [1.88, 1.327, 10.768], [9.069, 6.907, 8.436], [4.816, 9.271, 5.414], [9.634, 8.409, 10.41], [2.925, 5.968, 11.199], [5.885, 5.543, 13.64], [2.5, 8.381, 8.478], [2.096, 2.129, 6.813], [8.59, 2.023, 6.615], [3.256, 7.582, 11.379], [5.71, 4.23, 5.841], [5.738, 3.947, 9.106], [8.883, 5.741, 12.501], [5.635, 6.989, 14.268], [7.272, 2.328, 10.879], [9.844, 4.474, 12.843], [1.685, 7.072, 7.942], [0.053, 6.23, 6.204], [9.991, 10.393, 6.331], [1.025, 9.971, 6.556], [5.052, 5.154, 12.255], [6.66, 10.376, 8.793], [6.28, 5.552, 6.628], [3.852, 8.416, 7.597], [5.303, 1.534, 5.54], [3.381, 3.003, 6.388], [5.571, 2.79, 7.967], [1.128, 8.597, 5.728], [2.646, 0.929, 13.448], [5.718, 0.02, 5.988], [2.946, 6.941, 5.637], [1.372, 2.546, 18.584], [8.293, 9.14, 17.175], [6.411, 9.076, 20.766], [7.424, 5.388, 13.066], [9.829, 0.007, 16.692], [6.408, 3.83, 20.767], [4.771, 1.979, 15.298], [8.161, 3.504, 22.578], [8.161, 8.755, 22.579], [4.659, 4.944, 21.061], [2.654, 0.395, 16.665], [1.119, 10.435, 18.826], [9.877, 1.259, 18.358], [9.91, 9.078, 20.763], [1.167, 1.061, 22.526], [8.159, 10.192, 21.053], [1.188, 3.873, 17.149], [3.056, 1.207, 18.501], [8.337, 3.684, 16.943], [9.913, 1.103, 20.572], [4.661, 1.061, 22.525], [2.907, 3.831, 20.768], [6.643, 0.262, 14.09], [8.097, 2.297, 18.294], [4.661, 10.191, 21.054], [4.48, 10.416, 18.996], [1.158, 3.501, 22.586], [10.144, 8.027, 17.342], [6.375, 4.608, 17.021], [6.41, 6.354, 20.576], [2.909, 7.607, 22.158], [6.354, 9.405, 16.643], [2.909, 2.354, 22.153], [4.501, 3.798, 16.432], [9.91, 2.357, 22.154], [2.999, 5.104, 16.878], [1.17, 9.375, 16.96], [1.155, 8.754, 22.58], [1.16, 4.942, 21.06], [9.767, 6.374, 18.4], [4.916, 7.313, 17.952], [2.912, 1.108, 20.566], [8.418, 10.224, 18.858], [3.144, 6.414, 18.426], [4.656, 3.502, 22.582], [6.344, 6.062, 18.459], [5.965, 9.024, 14.763], [9.913, 3.826, 20.767], [8.153, 1.064, 22.523], [1.231, 9.397, 14.94], [1.166, 6.314, 22.53], [1.159, 10.194, 21.053], [7.874, 7.402, 18.118], [2.914, 6.357, 20.573], [2.908, 9.082, 20.771], [9.909, 6.353, 20.576], [8.162, 6.313, 22.531], [10.13, 2.624, 16.786], [6.39, 2.162, 14.146], [6.408, 1.104, 20.567], [4.661, 8.751, 22.579], [6.411, 7.605, 22.158], [0.566, 2.296, 12.798], [9.921, 5.105, 16.846], [9.91, 7.61, 22.155], [8.24, 5.035, 18.911], [4.642, 5.052, 19.037], [6.408, 2.356, 22.151], [8.162, 4.943, 21.058], [4.66, 6.311, 22.535], [1.151, 5.396, 18.806], [4.44, 2.521, 17.936], [10.144, 0.052, 14.649], [4.883, 9.132, 17.777], [8.119, 8.598, 14.933], [0.19, 8.58, 11.992], [2.353, 8.017, 17.672], [2.468, 2.933, 15.776], [9.77, 9.636, 9.154], [5.456, 4.278, 14.557], [2.554, 9.432, 13.865], [7.836, 2.866, 15.213], [4.071, 9.609, 14.62], [6.257, 1.749, 18.809], [3.728, 1.986, 9.687], [3.147, 1.343, 15.27]]}, "structure_after_r2SCAN": {"cell_angstrom": [10.5, 10.5, 28.0], "elements": "O Si O Si O O O O O O Si O Si O O O O Si O Si O O O Si O O Si O O O O Si Si Si O O Si O Si O O O O O O O Si Si Si O Si O Si Si O Si O O O O Si O Si Si O O O O O O Si O O Hf O O O O O O O Hf O O Hf O O Hf Hf Hf Hf O O O O O Hf O O O O O Hf O Hf Hf Hf O Hf O Hf Hf O O O Hf O Hf Hf O O O O Hf O O O O O O Hf O O Hf O O Hf O O Hf Hf O O O Li Li O Li O O Li O Al O O Li Li Al", "tags": "10001100010110110101101110011001111100011100111000100111100001000000010011211212221112221112221121211221212112211211211221221222211222112112221111111111111111", "positions_angstrom": [[0.594, 3.422, 10.465], [8.499, 0.38, 6.637], [6.005, 5.307, 8.229], [9.253, 5.872, 7.172], [6.237, 2.292, 12.024], [7.047, 3.672, 9.966], [2.183, 1.842, 8.418], [8.112, 10.235, 8.08], [0.698, 2.908, 6.498], [6.086, 9.33, 9.851], [9.8, 2.844, 7.345], [9.118, 5.787, 10.819], [1.004, 2.11, 9.58], [5.594, 0.103, 7.611], [3.049, 3.156, 12.019], [8.862, 2.355, 11.349], [1.512, 9.627, 8.086], [6.262, 8.158, 11.006], [10.091, 1.973, 8.681], [8.692, 7.127, 9.987], [4.338, 3.893, 9.958], [7.318, 10.379, 5.625], [7.115, 1.092, 9.822], [3.799, 4.517, 11.428], [7.094, 8.512, 12.352], [7.854, 5.862, 6.34], [1.434, 7.113, 6.323], [9.49, 9.815, 12.786], [2.751, 8.289, 10.016], [1.994, 0.681, 6.057], [9.397, 4.352, 7.711], [8.55, 8.615, 13.228], [10.167, 3.208, 11.853], [2.064, 1.857, 12.332], [9.367, 7.169, 12.978], [4.776, 7.745, 11.457], [5.011, 2.874, 6.422], [5.503, 6.865, 6.122], [4.252, 7.87, 6.13], [7.049, 7.039, 10.171], [2.29, 8.151, 12.46], [1.827, 1.238, 10.747], [9.069, 6.907, 8.436], [4.816, 9.271, 5.414], [9.321, 8.493, 10.486], [2.866, 5.841, 11.152], [5.922, 5.379, 13.566], [2.5, 8.381, 8.478], [2.096, 2.129, 6.813], [8.59, 2.023, 6.615], [3.193, 7.454, 11.342], [5.71, 4.23, 5.841], [5.738, 3.947, 9.106], [8.903, 5.721, 12.438], [5.678, 6.815, 14.192], [7.296, 2.345, 10.871], [9.928, 4.495, 12.754], [1.685, 7.072, 7.942], [0.053, 6.23, 6.204], [9.991, 10.393, 6.331], [1.025, 9.971, 6.556], [5.051, 5.093, 12.175], [6.66, 10.376, 8.793], [6.28, 5.552, 6.628], [3.852, 8.416, 7.597], [5.303, 1.534, 5.54], [3.381, 3.003, 6.388], [5.571, 2.79, 7.967], [1.128, 8.597, 5.728], [2.637, 0.73, 13.334], [5.718, 0.02, 5.988], [2.946, 6.941, 5.637], [1.301, 2.188, 18.384], [8.295, 8.826, 17.01], [6.407, 8.681, 20.564], [7.458, 5.258, 12.959], [9.803, -0.302, 16.536], [6.405, 3.434, 20.565], [4.752, 1.787, 15.218], [8.158, 3.108, 22.376], [8.157, 8.36, 22.377], [4.655, 4.549, 20.859], [2.576, 0.134, 16.458], [1.117, 10.05, 18.622], [9.888, 0.962, 18.179], [9.906, 8.682, 20.56], [1.164, 0.666, 22.324], [8.156, 9.797, 20.851], [1.168, 3.561, 16.956], [2.997, 0.842, 18.344], [8.341, 3.355, 16.812], [9.909, 0.708, 20.37], [4.658, 0.666, 22.323], [2.903, 3.435, 20.566], [6.504, 0.075, 13.854], [8.128, 1.942, 18.112], [4.657, 9.796, 20.852], [4.526, 10.091, 18.742], [1.154, 3.106, 22.384], [10.164, 7.718, 17.212], [6.41, 4.322, 16.831], [6.406, 5.958, 20.374], [2.906, 7.212, 21.955], [6.333, 9.205, 16.538], [2.906, 1.959, 21.951], [4.514, 3.631, 16.399], [9.906, 1.962, 21.952], [2.951, 4.879, 16.654], [1.149, 9.053, 16.767], [1.152, 8.359, 22.378], [1.156, 4.547, 20.858], [9.769, 6.027, 18.216], [4.926, 6.995, 17.784], [2.909, 0.712, 20.363], [8.326, 9.896, 18.667], [3.132, 6.127, 18.24], [4.652, 3.106, 22.379], [6.353, 5.754, 18.288], [5.938, 8.857, 14.667], [9.909, 3.431, 20.565], [8.149, 0.669, 22.321], [1.088, 9.189, 14.723], [1.162, 5.919, 22.327], [1.155, 9.798, 20.85], [7.883, 7.042, 17.858], [2.911, 5.962, 20.371], [2.905, 8.687, 20.569], [9.906, 5.958, 20.374], [8.158, 5.918, 22.329], [10.12, 2.303, 16.582], [6.329, 1.984, 14.059], [6.404, 0.709, 20.365], [4.657, 8.356, 22.377], [6.407, 7.21, 21.956], [0.579, 2.249, 12.786], [9.923, 4.791, 16.645], [9.906, 7.214, 21.953], [8.249, 4.683, 18.702], [4.617, 4.704, 18.755], [6.404, 1.961, 21.949], [8.158, 4.548, 20.856], [4.656, 5.916, 22.333], [1.155, 5.071, 18.6], [4.151, 2.28, 17.716], [10.052, -0.069, 14.584], [4.636, 8.772, 17.477], [8.121, 8.537, 14.775], [0.203, 8.448, 12.029], [2.463, 7.757, 17.378], [2.331, 2.728, 15.473], [8.84, 10.422, 10.66], [5.473, 4.085, 14.412], [2.507, 9.273, 13.792], [7.852, 2.561, 15.047], [4.024, 9.341, 14.533], [6.382, 0.506, 18.544], [3.702, 1.962, 9.981], [3.12, 1.194, 15.188]]}, "run_times": ["melt and quench of 2 cells with the learned potential PET-MAD, 64 runs (158 atoms): 1,994 to 8,509 s each on 4 vCPUs (AMD EPYC, Intel Xeon).", "r²SCAN relaxation, 126 runs (158 atoms): 89 to 1,089 s each on 16 vCPUs (AMD EPYC, Intel Xeon).", "HSE06 single point, 4 runs (158 atoms): 384 to 628 s each on 16 vCPUs (AMD EPYC, Intel Xeon)."]}